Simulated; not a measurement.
{"material": "amorphous Ge₂₉In₁₄Se₄₀Te₁₇", "nominal_atomic_percent": {"Ge": 29.0, "In": 14.0, "Se": 40.0, "Te": 17.0}, "how_its_cells_were_made": "A learned potential (a NEP) cooled 6 melts of about 100 atoms (starting temperature 1200 K) at 0.7 K/ps, under 0.3 GPa, and another, PET-MAD, annealed them. VASP, in r²SCAN+rVV10 without spin, then relaxed each glass's atoms and volume at 0 K. The melts were cooled under a load, which was chosen to bring six trial glasses near their measured densities. So fast a quench leaves more disorder than a real glass has, and the composition may really crystallise or unmix.", "cell": "Number 3 of 6. One cell's values scatter about the glass's.", "atoms_in_the_cell": {"Ge": 29, "In": 14, "Se": 40, "Te": 17}, "structure": {"method": "A learned potential's quench, last relaxed in r²SCAN+rVV10 by our DFT code.", "cubic_cell_side_angstrom": 14.283, "positions_angstrom": {"Ge": [[12.88, 1.09, 11.56], [6.11, 4.96, 13.06], [4.53, 3.02, 0.5], [13.47, 6.74, 8.27], [11.56, 5.57, 9.32], [0.56, 8.36, 5.48], [11.59, 13.72, 3.13], [0.42, 1.11, 0.41], [7.0, 11.93, 14.22], [13.54, 11.18, 13.15], [13.33, 8.04, 11.58], [7.18, 6.96, 2.05], [2.45, 8.08, 8.26], [2.9, 1.34, 3.92], [9.05, 7.52, 12.39], [5.93, 8.45, 0.65], [7.26, 11.24, 7.59], [11.68, 13.98, 9.91], [9.67, 6.82, 8.46], [3.76, 0.95, 7.88], [8.86, 14.03, 7.5], [9.2, 13.37, 2.53], [8.18, 6.84, 5.33], [3.76, 5.46, 1.81], [13.86, 2.63, 2.29], [4.11, 10.92, 10.34], [6.0, 7.91, 9.38], [2.36, 9.38, 13.0], [3.05, 4.62, 8.2]], "In": [[5.79, 2.91, 10.1], [0.9, 13.58, 9.27], [13.5, 2.13, 6.46], [5.53, 13.79, 2.04], [13.17, 4.86, 12.95], [2.79, 9.16, 2.87], [10.49, 13.23, 13.46], [2.29, 2.31, 11.37], [11.75, 6.61, 4.98], [9.58, 3.64, 6.72], [7.4, 1.17, 13.28], [7.04, 10.2, 3.93], [13.98, 7.56, 1.23], [0.2, 11.85, 2.95]], "Se": [[6.16, 9.59, 6.29], [10.94, 5.49, 11.65], [7.14, 9.57, 13.27], [8.79, 8.4, 3.11], [1.08, 10.08, 1.01], [2.12, 3.01, 14.03], [7.83, 3.17, 11.7], [7.6, 12.73, 4.16], [7.04, 6.49, 11.22], [0.58, 14.0, 11.88], [3.75, 8.5, 10.51], [9.51, 0.62, 9.61], [5.04, 10.25, 2.08], [1.15, 6.28, 9.51], [12.87, 13.45, 7.97], [10.11, 8.11, 6.45], [12.6, 12.29, 4.68], [9.38, 11.57, 0.98], [4.3, 6.96, 14.09], [8.02, 13.15, 12.27], [13.92, 3.21, 11.05], [1.86, 6.76, 2.83], [4.26, 6.59, 7.4], [13.69, 5.44, 6.25], [3.77, 4.51, 10.72], [11.47, 3.36, 8.47], [4.86, 0.78, 13.56], [3.23, 14.08, 5.75], [9.78, 4.99, 4.38], [12.94, 8.49, 3.64], [4.91, 2.21, 3.01], [6.52, 13.51, 7.52], [0.7, 6.74, 13.04], [1.78, 10.58, 4.78], [9.07, 1.3, 5.73], [12.74, 13.18, 1.11], [0.59, 10.06, 11.36], [11.29, 1.47, 13.26], [7.89, 5.34, 7.84], [1.56, 1.82, 8.56]], "Te": [[3.63, 11.78, 12.72], [1.37, 3.41, 4.11], [13.35, 9.25, 7.63], [8.43, 1.42, 1.61], [5.43, 2.93, 7.3], [11.45, 11.71, 11.31], [11.73, 1.98, 3.63], [9.81, 11.61, 7.24], [4.46, 0.41, 10.57], [6.74, 10.61, 10.08], [8.26, 5.22, 0.5], [2.06, 13.94, 2.03], [12.57, 4.84, 1.4], [2.76, 11.75, 8.25], [9.62, 8.85, 10.01], [5.43, 6.26, 3.81], [11.93, 8.96, 13.83]]}}, "density": {"method": "The volume that VASP's r²SCAN+rVV10 gave after the learned potential's quench.", "known_error": "It was about 4% under the measured density in 32 chalcogenide glasses and films.", "g_per_cm3": 5.15}, "thermal_conductivity": {"method": "Calculated by the harmonic theory of Allen and Feldman, in r²SCAN+rVV10 without spin, by our plane-wave PAW DFT code. That relaxed the cell's atoms again at its volume, to 0.003 eV/Å, and found its force constants by perturbation theory, at 300 eV and Γ. They were interpolated to 4×4×4 wavevectors, with the long-ranged forces of the Born charges. A mode's diffusivity sums its couplings to the others by the heat flux, and we gave that sum's delta function a Gaussian's standard deviation of 0.37 meV, which is four spacings of the lower half of the modes. The modes have Bose–Einstein statistics, and the structure is frozen at every temperature. Anharmonicity, the long free paths of sound waves, any electrons' heat and a film's interfaces are left out.", "known_error": "It usually reads low, and it failed its check on changes. For about 35 chalcogenide glasses and films at room temperature, it gave a median of about 0.75 of the measured value, and 0.6 to 1.15 for eight in ten. Most bulk selenides read about 0.7, as did Ge₂Sb₂Te₅, the best-measured film, while one laboratory's films and two Te-rich glasses mostly read high. It followed the changes among bulk Ge–Ga–Se glasses, but among like tellurides it did worse than assuming none. Other temperatures are unchecked, and many such glasses soften or crystallise below 600 K.", "at_300_k_w_per_m_k": 0.169, "along_x_y_and_z_at_300_k_w_per_m_k": [0.171, 0.163, 0.171], "by_temperature_w_per_m_k": {"100 K": 0.152, "150 K": 0.162, "200 K": 0.165, "250 K": 0.167, "300 K": 0.169, "400 K": 0.17, "500 K": 0.17, "600 K": 0.17}}, "dielectric_response": {"method": "Perturbation theory in r²SCAN+rVV10 by our DFT code, on one shifted k-point, with the ions' part from the harmonic modes at Γ. One soft mode can dominate that part in a cell.", "known_error": "These weren't checked against measurements, and defect levels in a quenched cell's gap can inflate them. In 99 chalcogenide cells the electronic constant was a median 6% above that of a method in VASP, and the static one 9%. In this cell, the program warned that the k-points may be too few for this response.", "electronic_dielectric_constant": 11.0, "static_dielectric_constant": 26.5, "mean_born_charges_e": {"Ge": 2.27, "In": 2.91, "Se": -2.08, "Te": -1.38}}, "run_times": ["r²SCAN+rVV10 relaxation, perturbation theory with a field and Allen–Feldman sums in our DFT code (100 atoms): 1,000 s on 16 vCPUs (AMD EPYC)."]}